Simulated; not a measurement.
{"title": "H₂O breaking the last Ge–Si back bond of (*Si)Ge(OH)₃, with a second H₂O as the proton's relay, on Si₀.₅Ge₀.₅(100)-(2×1), with one H on each dimer atom (after 2 H₂O), at site 5", "sort": "cleavage of the last back bond", "process": "chemical etching, by neutral molecules or atoms in a vacuum, with no ions, light or solvent", "equation": "(*Si)Ge(OH)₃ + H₂O(g) + H₂O(g) → *SiH + Ge(OH)₄(g) + H₂O(g)", "notation": "A star marks an atom that is bound to the rest of the solid, a dot a dangling bond, and (g) one molecule or atom in the gas.", "surface": "Si₀.₅Ge₀.₅(100)-(2×1), with one H on each dimer atom. On the reacting Ge atom, OH took the place of H. The surface had already been through (*Ge)(*Si)(*SiH)Ge(OH) + H₂O(g) → (*Ge)(*Si)Ge(OH)₂ + *SiH₂. Then came (*Ge)(*Si)Ge(OH)₂ + H₂O(g) → (*Si)Ge(OH)₃ + *GeH. Each earlier step gave the lowest such product that a search found, whatever its barrier.", "molecules": ["H₂O, water"], "series": [{"series": "A molecule breaks one of a surface atom's bonds (the etchant: H₂O; the surface: Si₀.₅Ge₀.₅(100)-(2×1), with one H on each dimer atom; the site: 5; the bond: to *Si (a back bond); the atom's end groups: (OH)₃; the atom's bonds to the solid: 1; the earlier steps: 2 × H₂O)", "what_changes": "the proton's relay", "here": "H₂O"}, {"series": "A molecule breaks one of a surface atom's bonds (the etchant: H₂O; the proton's relay: H₂O; the atom's end groups: (OH)₃; the atom's bonds to the solid: 1; the earlier steps: 2 × H₂O; the kind of bond: one to the solid)", "what_changes": "the surface and its site", "here": "Si₀.₅Ge₀.₅(100)-(2×1), with one H on each dimer atom; site 5; (*Si)Ge(OH)₃; bond to *Si (a back bond)"}, {"series": "A molecule breaks one of a surface atom's bonds (the etchant: H₂O; the proton's relay: H₂O; the surface: Si₀.₅Ge₀.₅(100)-(2×1), with one H on each dimer atom; the site: 5; the atom's end groups at first: (OH); the kind of bond: one to the solid; the earlier steps' gas: H₂O)", "what_changes": "the number of earlier steps on that atom, and where an atom has unlike bonds the one that breaks", "here": "2, (*Si)Ge(OH)₃, bond to *Si (a back bond)"}], "method": {"slab": "The slab was cut from the bulk crystal, with 7 atomic layers and an H-capped back. The lowest 2 layers and their H are held. For this record DFT relaxed all but the 32 held atoms of the slab's 87 (Ge₂₈Si₂₈H₂₈O₃), in a periodic cell of 11.07 by 11.07 Å at 90° (1.22 nm²) that is 30 Å high. The cell's sides and the held atoms' places were set beforehand, with our DFT code, another plane-wave PAW code.", "dft": "Plane-wave PAW DFT in VASP 6.6.1, with a cutoff of 500 eV, a 2×2 mesh of k-points shifted from Γ by 0.5 and 0.5 of a step, Gaussian smearing of 0.01 eV and a dipole correction. Each gas is one molecule in a box, at the same cutoff. The PAW datasets are VASP's Ge_GW, Ge_d, H_GW, O_GW_new and Si, whose projectors are applied in real space on slabs. Of an element's two, the one with the d shell as valence is for its atoms in the bonds that the search named, those that leave, those bound to N, O or F before the step, and a gas's. Structures were converged on r²SCAN+rVV10's own forces, to 0.03 eV/Å unless a doubt says otherwise, by our optimiser, in which a learned potential only chooses the next point. Each energy is then a single point from a fresh start, with its total moment held at a whole number. Where a closed shell on a slab had orbitals that polarise easily, or a narrow gap, a start with opposed moments was tried too, and a triplet if that won, if the gap was narrow or, in r²SCAN+rVV10, if one atom had filled and empty levels close together. A molecule with a small gap was tried at other total moments. Other methods began from r²SCAN+rVV10's moments, and on a slab kept an open shell's total. The lowest state is given, and that search can miss a lower one. The values in HSE06-D3(BJ), rev-vdW-DF2 and RPBE are such single points on r²SCAN+rVV10's structures, and not those methods' own minima or saddles. RPBE has no dispersion term, so can put a state that dispersion binds, as it does a large adsorbed molecule, far too high. Short launches in RPBE start each run, seed its spins, and print the charges of r²SCAN+rVV10's orbitals, which they then hold still. Their energies and forces, of which VASP can warn, aren't used. HSE06's exact exchange is on VASP's coarser grid (PRECFOCK = Fast), which by an estimate puts about 1% of such cases off by 0.02 to 0.05 eV, or over 10% of a small value.", "search": "Paths were searched with the potential PET-MAD (PET-MAD-S 1.6, learned from r²SCAN without spin), with D3(BJ) added. From 1 choice of reacting atoms it relaxed 185 poses with the bonds half made, tried to climb from 27 of them to saddles, and drove the bonds from 16 other starts, and found 5 paths, repeats included. 2 of the lowest paths were then tried in DFT. The record gives one that runs downhill from the gas if there is one, and otherwise the lowest, preferring those without side reactions. Each saddle has a negative curvature in DFT, and was followed down on both sides. A lower path, or another reaction altogether, may exist. Any barrier between the gas and the path's start wasn't searched for in DFT. Beside those counts, a second search from 28 new starts, with another learned potential, offered DFT no further path. The lowest product was also sought by a second search, from new starts. Adsorbed forms were then sought again, by 236 relaxations on PET-MAD, this time also keeping those in which a proton passes to a base. DFT relaxed none of the new forms.", "clusters": "A value “on a cluster” is the slab's in HSE06-D3(BJ), plus the named method's less HSE06-D3(BJ)'s on H16GeO5Si4, which is cut from each structure around the reacting atoms, with H on its 8 cut bonds. A gas is its own cluster. Those runs are PySCF's, all-electron and scalar-relativistic (X2C), with density fitting and no counterpoise correction. The functionals are in x2c-TZVPPall with added diffuse functions, and the VV10 and rVV10 terms are evaluated on densities that were converged without them. CCSD(T) is on restricted Hartree–Fock orbitals in x2c-TZVPPall, with a frozen core, and without the empty natural orbitals that MP2 and HSE06 hardly fill. MP2 adds those orbitals and the step to x2c-QZVPPall with diffuse functions, without extrapolating. Whatever the cluster leaves out, such as most of a molecule's binding by dispersion, stays the hybrid's. As a test of the cut, the change from r²SCAN+rVV10 to HSE06-D3(BJ) in the barrier differs by 0.05 eV between cluster and slab, or 2% of that value. In six steps of deposition, ωB97M-V's values on a cluster lay a mean 0.07 eV (6%) from its values on the whole slab in our DFT code, mostly binding more, and 0.19 eV (25%) for one adsorption.", "zero_point_terms": "They are harmonic, from the vibrations of 18 atoms at and around the reacting bonds, with all the others held. DFT's are from central differences of 0.03 Å, which soften the turning of an X–H, so that a free H₂'s or HF's reads up to about 200i cm⁻¹. "}, "known_errors": ["Where 17 saddles from the same search were set against experiments, mostly for small molecules on silicon and metals, r²SCAN+rVV10's energy from the gas was off by 0.38 eV on average (70% of their mean size), and too low in 16. Against seven measured activation energies of eliminations from silanes, halodisilanes and germanes in the gas, r²SCAN+rVV10 with zero-point terms was off by 0.18 eV on average (8%), and missed our mark on the changes between like reactions (0.28 eV off, or about 100% of their mean size). On those molecules ωB97M-V (7%) and CCSD(T) (5%) met our marks. The highest step of one atom's removal didn't predict the measured activation energies of eight whole etches of Si and SiO₂, and missed our mark. Three of those, all by halogens or their atoms, had a stage for which no path to a stable product was found, and the other five were off by 0.8 eV on average (about 80%). These checks, and any counts of repeated searches, are from calculations in our DFT code, another code. The quickest 26 of 28 steps that were searched afresh in both codes had the same sort of outcome, though in one a search found only a part of the path. Their r²SCAN+rVV10 barriers and other energies differed by a mean 0.018 eV (under 2%), and by at most 0.05 eV but for two reaction energies (0.13 and 0.28 eV), whose searches probably found different products. The other 2 weren't compared.", "In a random 44 steps with a whole barrier, a harder search from another seed moved that by a mean 0.04 eV (3%), and lowered no highest saddle by over 0.05 eV, but in two it found only a barrier 0.3 or 0.5 eV (5 or 48%) higher. Of eight with a partial or stray path, it lowered one by 1.05 eV (75% of those barriers' mean). Of 11 with no barrier, it gave a saddle in one. ", "Energies are electronic ones, extrapolated to no smearing, with no zero-point, thermal or entropy terms and no spin–orbit coupling. They hold for this slab and coverage, and the slab's size wasn't varied for this case.", "A lower adsorbed form may still lie nearby. ", "A surface that earlier steps prepared may not be in its lowest form. ", "The earlier steps leave the group in a pit, where its neighbours' new atoms can press on it, and its leaving relieves that strain. "], "doubts": ["The alloy is one random arrangement, with each layer half Ge and every dimer Si–Ge, whereas Ge gathers at a real face."], "reacting_bonds": {"mechanism_searched": "The reacting Ge atom gains OH, and the Si atom from which it parts gains H. The proton goes by way of a second H₂O, which takes it and gives up one of its own.", "site_and_mechanism": "by a relay", "bonds_to_form": ["Ge54–O88", "O91–H89", "Si43–H92"], "bonds_to_break": ["O88–H89", "O91–H92", "Ge54–Si43"]}, "outcome": "Two saddles were found on the path. On its path the second molecule reacts by itself, and relays no proton, and the first only takes its place afterwards.", "values": [{"quantity": "barrier", "definition": "The energy of saddle 1 less that of the adsorbed complex. It's the path's largest rise from a minimum to a later saddle. The path itself starts 0.15 eV above the latter, and no barrier between those two was calculated.", "eV": {"r²SCAN+rVV10": 2.01, "CCSD(T) on a cluster": 2.17, "HSE06-D3(BJ)": 2.04, "rev-vdW-DF2": 2.01, "RPBE": 2.13, "ωB97M-V on a cluster": 2.09}, "agreement": "The slab's 3 methods with dispersion span 0.03 eV, or 1% of r²SCAN+rVV10's value.", "zero_point_term_to_add_eV": {"r²SCAN+rVV10": -0.05}}, {"quantity": "saddle's energy from the gas", "definition": "The energy of saddle 1 less that of the reactants apart. It's negative where the saddle lies below the gas's level.", "eV": {"r²SCAN+rVV10": 1.0, "CCSD(T) on a cluster": 1.32, "HSE06-D3(BJ)": 1.1, "rev-vdW-DF2": 1.06, "RPBE": 1.67, "ωB97M-V on a cluster": 1.2}, "agreement": "The slab's 3 methods with dispersion agree on the sign, and span 0.10 eV, or 10% of r²SCAN+rVV10's value. RPBE, without dispersion, has the same sign as r²SCAN+rVV10.", "zero_point_term_to_add_eV": {"r²SCAN+rVV10": 0.15}}, {"quantity": "reverse barrier", "definition": "The energy of saddle 1 less that of the path's end. It's the largest such rise on the way back from the path's end.", "eV": {"r²SCAN+rVV10": 1.95, "CCSD(T) on a cluster": 2.23, "HSE06-D3(BJ)": 1.89, "rev-vdW-DF2": 1.84, "RPBE": 2.1, "ωB97M-V on a cluster": 2.12}, "agreement": "The slab's 3 methods with dispersion span 0.11 eV, or 6% of r²SCAN+rVV10's value.", "zero_point_term_to_add_eV": {"r²SCAN+rVV10": 0.05}}, {"quantity": "adsorption energy", "definition": "The energy of the adsorbed complex less that of the reactants apart. It's negative where the gas binds, before it reacts. Only places near the reacting sites were searched.", "eV": {"r²SCAN+rVV10": -1.01, "CCSD(T) on a cluster": -0.85, "HSE06-D3(BJ)": -0.95, "rev-vdW-DF2": -0.95, "RPBE": -0.46, "ωB97M-V on a cluster": -0.89}, "agreement": "The slab's 3 methods with dispersion agree on the sign, and span 0.06 eV, or 6% of r²SCAN+rVV10's value. RPBE, without dispersion, has the same sign as r²SCAN+rVV10.", "zero_point_term_to_add_eV": {"r²SCAN+rVV10": 0.2}}, {"quantity": "reaction energy", "definition": "The energy of the products apart less that of the reactants apart. It's negative where the step releases energy. The surface after was relaxed from this path's end, and may not be in its lowest form.", "eV": {"r²SCAN+rVV10": 0.06, "CCSD(T) on a cluster": 0.0, "HSE06-D3(BJ)": 0.18, "rev-vdW-DF2": 0.12, "RPBE": -0.66, "ωB97M-V on a cluster": 0.04}, "agreement": "The slab's 3 methods with dispersion agree on the sign, and span 0.12 eV. RPBE, without dispersion, has the opposite sign to r²SCAN+rVV10.", "zero_point_term_to_add_eV": {"r²SCAN+rVV10": -0.02}}, {"quantity": "reaction energy before anything leaves", "definition": "The energy of the path's end less that of the reactants apart.", "eV": {"r²SCAN+rVV10": -0.95, "CCSD(T) on a cluster": -0.92, "HSE06-D3(BJ)": -0.79, "rev-vdW-DF2": -0.79, "RPBE": -0.43, "ωB97M-V on a cluster": -0.92}, "agreement": "The slab's 3 methods with dispersion agree on the sign, and span 0.16 eV, or 17% of r²SCAN+rVV10's value. RPBE, without dispersion, has the same sign as r²SCAN+rVV10.", "zero_point_term_to_add_eV": {"r²SCAN+rVV10": 0.1}}, {"quantity": "desorption energy of what leaves", "definition": "The energy of the products apart less that of the path's end. It includes the surface's relaxation afterwards, and no barrier to it was searched for.", "eV": {"r²SCAN+rVV10": 1.01, "CCSD(T) on a cluster": 0.92, "HSE06-D3(BJ)": 0.97, "rev-vdW-DF2": 0.91, "RPBE": -0.23, "ωB97M-V on a cluster": 0.96}, "agreement": "The slab's 3 methods with dispersion agree on the sign, and span 0.10 eV, or 10% of r²SCAN+rVV10's value. RPBE, without dispersion, has the opposite sign to r²SCAN+rVV10.", "zero_point_term_to_add_eV": {"r²SCAN+rVV10": -0.12}}], "rate_constants": {"about": "log₁₀ of rates in s⁻¹ over one saddle at one site, by harmonic transition-state theory. Each takes its method's energies, and r²SCAN+rVV10's quantum vibrations of the atoms that the zero-point terms cover, with those under 50 cm⁻¹ raised to that. The spread is that of the methods with dispersion. It isn't the whole error, since tunnelling, other paths, anharmonic motion and the other atoms' entropy are left out. None is given where a barrier is too low for the theory, or from a molecule that the method binds by under 3kT. They haven't been checked against measurements, and aren't rates of growth or etching.", "tables": [{"of": "From the adsorbed complex over saddle 1. The molecule can desorb instead, so this doesn't rank gases by how readily they react.", "rates": [{"celsius": 25, "log10_per_second": {"r²SCAN+rVV10": -20.9, "CCSD(T) on a cluster": -23.6, "HSE06-D3(BJ)": -21.4, "rev-vdW-DF2": -20.9, "RPBE": -23.0, "ωB97M-V on a cluster": -22.3}, "spread_in_decades": 2.7}, {"celsius": 250, "log10_per_second": {"r²SCAN+rVV10": -6.7, "CCSD(T) on a cluster": -8.2, "HSE06-D3(BJ)": -7.0, "rev-vdW-DF2": -6.7, "RPBE": -7.9, "ωB97M-V on a cluster": -7.5}, "spread_in_decades": 1.5}, {"celsius": 600, "log10_per_second": {"r²SCAN+rVV10": 0.8, "CCSD(T) on a cluster": -0.1, "HSE06-D3(BJ)": 0.6, "rev-vdW-DF2": 0.8, "RPBE": 0.1, "ωB97M-V on a cluster": 0.3}, "spread_in_decades": 0.9}]}, {"of": "Backwards from the path's end over saddle 1. The molecule can desorb instead, so this doesn't rank gases by how readily they react.", "rates": [{"celsius": 25, "log10_per_second": {"r²SCAN+rVV10": -21.8, "CCSD(T) on a cluster": -26.5, "HSE06-D3(BJ)": -20.7, "rev-vdW-DF2": -19.9, "RPBE": null, "ωB97M-V on a cluster": -24.6}, "spread_in_decades": 6.6}, {"celsius": 250, "log10_per_second": {"r²SCAN+rVV10": -7.3, "CCSD(T) on a cluster": -10.0, "HSE06-D3(BJ)": -6.7, "rev-vdW-DF2": -6.2, "RPBE": null, "ωB97M-V on a cluster": -8.9}, "spread_in_decades": 3.8}, {"celsius": 600, "log10_per_second": {"r²SCAN+rVV10": 0.4, "CCSD(T) on a cluster": -1.3, "HSE06-D3(BJ)": 0.7, "rev-vdW-DF2": 1.0, "RPBE": null, "ωB97M-V on a cluster": -0.6}, "spread_in_decades": 2.3}]}]}, "notes": ["Where two minima follow each other on the path, the saddle between them wasn't located. They can differ in conformation or in bonding.", "A separate search over sites and conformers found no product of this equation alone that lies more than 0.05 eV below this path's."], "states": {"about": "All of these are r²SCAN+rVV10's, unless a key names another method. An atom's number is its place in the cell, and a bonded neighbour is any atom within about 1.3 times the sum of the covalent radii, which at a saddle can be a mere contact. Energies count from the surface before the step, with any arriving gas far away. An imaginary wavenumber is from DFT's curvature along a direction that the optimiser's model gave, so its size is roughly a lower limit. Stiff vibrations are the harmonic ones above 1300 cm⁻¹, of the atoms around the reacting bonds alone. A slab's gap and edges are those of the whole thin slab at its k-points, surface states and underside included, so they aren't the material's own. Those points omit Γ, so they can overstate even the slab's gap, and serve only to compare states. Where a molecule has no bound empty level, its LUMO is a state of its box. The dipole is the whole cell's, and is positive where its positive end is on top. Bader's charges are left out where their basins were doubtful, and on a slab with covalent bonds between like atoms, where their signs can mislead. Hirshfeld's are on another scale, and are usually several times smaller. ", "in_order": [{"state": "the surface before the step", "is": "a minimum", "lengths_Å": {"Ge54–Si43": 2.4}, "stiff_vibrations_per_cm": [2140, 3699, 3777, 3780], "bonded_neighbours_Å": {"Si43": "Si51 2.35, Si34 2.37, Si35 2.39, Ge54 2.40", "Ge54": "O82 1.78, O85 1.79, O80 1.80, Si43 2.40"}, "hirshfeld_charges_e": {"Si43": 0.02, "Ge54": 0.43}, "gap_eV": {"r²SCAN+rVV10": 1.82, "HSE06-D3(BJ)": 2.22}, "band_edges_from_the_vacuum_eV": {"r²SCAN+rVV10": {"highest_filled": -5.02, "lowest_empty": -3.2}, "HSE06-D3(BJ)": {"highest_filled": -5.25, "lowest_empty": -3.03}}, "dipole_e_Å": 0.05}, {"state": "the first arriving gas", "is": "a molecule of H₂O", "lengths_Å": {"O88–H89": 0.96}, "stiff_vibrations_per_cm": [1629, 3778, 3882], "bonded_neighbours_Å": {"O88": "H89 0.96, H90 0.96", "H89": "O88 0.96"}, "hirshfeld_charges_e": {"O88": -0.31, "H89": 0.15}, "homo_lumo_gap_eV": {"r²SCAN+rVV10": 7.19, "HSE06-D3(BJ)": 7.95}}, {"state": "the second arriving gas", "is": "a molecule of H₂O", "lengths_Å": {"O91–H92": 0.96}, "stiff_vibrations_per_cm": [1629, 3778, 3882], "bonded_neighbours_Å": {"O91": "H92 0.96, H93 0.96", "H92": "O91 0.96"}, "hirshfeld_charges_e": {"O91": -0.31, "H92": 0.15}, "homo_lumo_gap_eV": {"r²SCAN+rVV10": 7.19, "HSE06-D3(BJ)": 7.95}}, {"state": "the adsorbed complex", "is": "a minimum off the path, the lowest that was found with the gas whole, which may lie at another site", "energy_eV": -1.01, "lengths_Å": {"O91–H89": 1.74, "O88–H89": 0.99, "O91–H92": 0.98, "O88–H81": 1.73, "H92–O82": 1.76}, "bonded_neighbours_Å": {"H81": "O80 0.99", "O82": "H84 0.97, Ge54 1.81", "O88": "H90 0.96, H89 0.99", "H89": "O88 0.99", "O91": "H93 0.96, H92 0.98", "H92": "O91 0.98"}, "hirshfeld_charges_e": {"H81": 0.09, "O82": -0.27, "O88": -0.26, "H89": 0.11, "O91": -0.27, "H92": 0.11}, "gap_eV": {"r²SCAN+rVV10": 1.81, "HSE06-D3(BJ)": 2.22}, "dipole_e_Å": 0.06}, {"state": "the path's start", "is": "a minimum", "energy_eV": -0.87, "lengths_Å": {"Ge54–O88": 4.38, "O91–H89": 4.44, "Si43–H92": 6.12, "O88–H89": 0.96, "O91–H92": 0.96, "Ge54–Si43": 2.4}}, {"state": "saddle 1", "is": "a saddle", "energy_eV": 1.0, "lengths_Å": {"Ge54–O88": 3.64, "O91–H89": 5.25, "Si43–H92": 2.17, "O88–H89": 0.97, "O91–H92": 1.04, "Ge54–Si43": 3.25}, "angles_deg": {"H89–O88–Ge54": 109, "Si43–Ge54–O88": 90, "O88–H89–O91": 76, "H92–O91–H89": 81, "O91–H92–Si43": 151, "Ge54–Si43–H92": 45}, "imaginary_wavenumber_per_cm": 201, "bonded_neighbours_Å": {"Si43": "Si51 2.33, Si35 2.38, Si34 2.39", "Ge54": "O82 1.75, O85 1.75, O80 1.75, O91 1.97", "O88": "H90 0.96, H89 0.97", "H89": "O88 0.97", "O91": "H93 0.98, H92 1.04, Ge54 1.97", "H92": "O91 1.04"}, "hirshfeld_charges_e": {"Si43": -0.08, "Ge54": 0.61, "O88": -0.22, "H89": 0.15, "O91": -0.15, "H92": 0.08}, "gap_eV": {"r²SCAN+rVV10": 1.55, "HSE06-D3(BJ)": 1.94}, "dipole_e_Å": 0.18}, {"state": "intermediate 1", "is": "a minimum", "energy_eV": -0.85, "lengths_Å": {"Ge54–O88": 3.57, "O91–H89": 4.62, "Si43–H92": 1.48, "O88–H89": 0.97, "O91–H92": 2.83, "Ge54–Si43": 4.06}, "other_bonds_since_the_reactants": "Ge54–O91 formed"}, {"state": "intermediate 2", "is": "a minimum", "energy_eV": -0.89, "lengths_Å": {"Ge54–O88": 2.99, "O91–H89": 2.04, "Si43–H92": 1.48, "O88–H89": 0.97, "O91–H92": 3.12, "Ge54–Si43": 4.21}, "other_bonds_since_the_reactants": "Ge54–O91 formed"}, {"state": "saddle 2", "is": "a saddle", "energy_eV": 0.11, "lengths_Å": {"Ge54–O88": 2.03, "O91–H89": 1.12, "Si43–H92": 1.48, "O88–H89": 1.34, "O91–H92": 3.27, "Ge54–Si43": 4.37}, "angles_deg": {"H89–O88–Ge54": 74, "Si43–Ge54–O88": 96, "O88–H89–O91": 136, "H92–O91–H89": 115, "O91–H92–Si43": 135, "Ge54–Si43–H92": 41}, "imaginary_wavenumber_per_cm": 674, "bonded_neighbours_Å": {"Si43": "H92 1.48, Si51 2.33, Si35 2.36, Si34 2.38", "Ge54": "O82 1.76, O85 1.77, O80 1.78, O91 1.99, O88 2.03", "O88": "H90 0.97, Ge54 2.03", "H89": "O91 1.12", "O91": "H93 0.97, H89 1.12, Ge54 1.99", "H92": "Si43 1.48"}, "hirshfeld_charges_e": {"Si43": 0.06, "Ge54": 0.61, "O88": -0.3, "H89": 0.11, "O91": -0.21, "H92": -0.07}, "gap_eV": {"r²SCAN+rVV10": 1.83, "HSE06-D3(BJ)": 2.24}, "dipole_e_Å": 0.11}, {"state": "the path's end", "is": "a minimum", "energy_eV": -0.95, "lengths_Å": {"Ge54–O88": 1.78, "O91–H89": 0.97, "Si43–H92": 1.49, "O88–H89": 1.92, "O91–H92": 3.88, "Ge54–Si43": 4.23}, "bonded_neighbours_Å": {"Si43": "H92 1.49, Si51 2.34, Si35 2.36, Si34 2.38", "Ge54": "O85 1.74, O82 1.76, O80 1.76, O88 1.78", "O88": "H90 0.97, Ge54 1.78", "H89": "O91 0.97", "O91": "H93 0.96, H89 0.97", "H92": "Si43 1.49"}, "hirshfeld_charges_e": {"Si43": 0.06, "Ge54": 0.63, "O88": -0.29, "H89": 0.12, "O91": -0.24, "H92": -0.07}, "gap_eV": {"r²SCAN+rVV10": 1.83, "HSE06-D3(BJ)": 2.23}, "dipole_e_Å": 0.28}, {"state": "the surface after the step", "is": "a minimum", "lengths_Å": {"Si43–H92": 1.49}, "stiff_vibrations_per_cm": [2161, 2179], "bonded_neighbours_Å": {"Si43": "H92 1.49, Si51 2.34, Si35 2.36, Si34 2.37", "H92": "Si43 1.49"}, "hirshfeld_charges_e": {"Si43": 0.06, "H92": -0.07}, "gap_eV": {"r²SCAN+rVV10": 1.83, "HSE06-D3(BJ)": 2.24}, "band_edges_from_the_vacuum_eV": {"r²SCAN+rVV10": {"highest_filled": -5.09, "lowest_empty": -3.26}, "HSE06-D3(BJ)": {"highest_filled": -5.31, "lowest_empty": -3.07}}, "dipole_e_Å": 0.01}, {"state": "the first leaving gas", "is": "a molecule of GeH₄O₄", "lengths_Å": {"Ge54–O88": 1.76}, "stiff_vibrations_per_cm": [3801, 3803, 3805, 3806], "bonded_neighbours_Å": {"Ge54": "O80 1.76, O82 1.76, O88 1.76, O85 1.76", "O88": "H90 0.96, Ge54 1.76"}, "hirshfeld_charges_e": {"Ge54": 0.63, "O88": -0.32}, "homo_lumo_gap_eV": {"r²SCAN+rVV10": 6.62, "HSE06-D3(BJ)": 7.59}}, {"state": "the second leaving gas", "is": "a molecule of H₂O", "lengths_Å": {"O91–H89": 0.96}, "stiff_vibrations_per_cm": [1636, 3781, 3885], "bonded_neighbours_Å": {"H89": "O91 0.96", "O91": "H89 0.96, H93 0.96"}, "hirshfeld_charges_e": {"H89": 0.15, "O91": -0.31}, "homo_lumo_gap_eV": {"r²SCAN+rVV10": 7.2, "HSE06-D3(BJ)": 7.96}}]}, "structures": {"about": "Positions in Å of the reacting groups and the atoms that hold them, with the vacuum along +z. The minima and saddles are r²SCAN+rVV10's. The slab is periodic in its plane, so two bonded atoms may be printed a cell apart.", "the path's start": "Si34 5.61 8.31 12.63; Si35 2.70 10.96 12.50; Si43 4.23 9.78 13.91; Si51 5.02 11.65 15.09; Ge54 3.92 8.53 15.93; O80 5.47 8.45 16.80; H81 6.04 9.23 16.78; O82 2.76 9.29 17.09; H84 3.21 9.38 17.94; O85 3.54 6.78 15.95; H87 4.20 6.36 16.52; O88 7.71 10.45 16.98; H89 7.85 11.41 17.00; H90 8.56 10.06 17.23; O91 0.06 8.43 17.37; H92 0.09 7.59 17.84; H93 1.00 8.70 17.29", "saddle 1": "Si34 5.52 8.35 12.71; Si35 2.75 10.98 12.50; Si43 4.06 9.71 14.03; Si51 4.97 11.60 15.04; Ge54 4.41 8.63 17.07; O80 5.98 8.47 16.30; H81 6.56 9.21 16.57; O82 4.60 9.58 18.53; H84 5.51 9.89 18.61; O85 3.74 7.03 17.28; H87 4.39 6.34 17.07; O88 7.51 10.52 17.37; H89 7.42 11.36 16.89; H90 8.45 10.33 17.37; O91 2.59 9.30 16.75; H92 2.74 9.44 15.73; H93 2.01 8.52 16.82", "saddle 2": "Si34 5.56 8.30 12.65; Si35 2.75 11.03 12.42; Si43 4.16 9.80 13.85; Si51 5.01 11.57 15.11; Ge54 4.32 7.78 17.73; O80 5.40 8.18 16.38; H81 6.16 8.69 16.67; O82 4.78 6.78 19.10; H84 5.28 7.33 19.72; O85 3.29 6.56 16.94; H87 2.89 6.92 16.14; O88 4.87 9.41 18.80; H89 3.55 9.52 18.61; H90 5.30 10.11 18.28; O91 2.77 9.00 18.00; H92 3.27 9.04 14.76; H93 2.04 8.59 18.48", "the path's end": "Si34 5.57 8.31 12.64; Si35 2.74 11.03 12.42; Si43 4.17 9.80 13.85; Si51 5.00 11.58 15.12; Ge54 4.22 7.84 17.59; O80 5.46 8.27 16.41; H81 6.35 8.04 16.72; O82 4.96 7.42 19.13; H84 5.17 8.21 19.64; O85 3.25 6.50 17.05; H87 2.31 6.73 17.18; O88 3.20 9.28 17.80; H89 1.40 8.62 17.66; H90 3.52 10.01 17.24; O91 0.82 7.84 17.52; H92 3.29 9.03 14.77; H93 0.31 7.75 18.33"}, "run_times": ["relaxations with the learned potential PET-MAD and D3(BJ), 2 runs (81 to 87 atoms): 46 to 443 s each on 8 vCPUs (AMD EPYC).", "search for the lowest product with the learned potential PET-MAD and D3(BJ), 4 runs (84 to 93 atoms): 100 to 473 s each on 16 vCPUs (AMD EPYC, Intel Xeon).", "search for the step's paths with the learned potential PET-MAD and D3(BJ) (93 atoms): 8,100 s on 16 vCPUs (AMD EPYC).", "starts for a second search with the learned potential PET-MAD and D3(BJ) (93 atoms): 402 s on 8 vCPUs (AMD EPYC).", "searches for saddles and their ends with a learned potential, and not DFT (93 atoms): 432 s on one shared H100.", "first guesses at the step's saddles with the learned potential PET-MAD and D3(BJ) (90 atoms): 474 s on 16 vCPUs (AMD EPYC).", "relaxations with a learned potential, and not DFT (81 atoms): 5 s on one shared H100.", "checks of the proposed structures with the learned potential PET-MAD and D3(BJ) (90 atoms): 69 s on 8 vCPUs (Intel Xeon).", "search for adsorbed complexes with the learned potential PET-MAD and D3(BJ), 2 runs (93 atoms): 639 to 663 s each on 16 vCPUs (AMD EPYC, Intel Xeon).", "single points of a molecule or a capped cluster in HSE06-D3(BJ), ωB97M-V, r²SCAN+rVV10, in a triple-zeta basis, in PySCF, 5 runs (3 to 20 atoms): 12 to 167 s each on 8 vCPUs (AMD EPYC, Intel Xeon).", "CCSD(T) of a molecule or a capped cluster in a triple-zeta basis, with MP2 in a quadruple-zeta one, in PySCF (20 atoms): 1,017 s on 16 vCPUs (AMD EPYC).", "CCSD(T) of a molecule or a capped cluster in a triple-zeta basis, with MP2 in a quadruple-zeta one, in PySCF, 4 runs (3 to 14 atoms): 6 to 99 s each on 8 vCPUs (AMD EPYC, Intel Xeon).", "single points of a molecule or a capped cluster in HSE06-D3(BJ), ωB97M-V, r²SCAN+rVV10, in a triple-zeta basis, in PySCF, 4 runs (26 atoms): 176 to 219 s each on 16 vCPUs (AMD EPYC, Intel Xeon).", "CCSD(T) of a molecule or a capped cluster in a triple-zeta basis, with MP2 in a quadruple-zeta one, in PySCF, in which at least one calculation stopped for want of memory, 4 runs (26 atoms): 59 to 107 s each on 16 vCPUs (AMD EPYC, Intel Xeon).", "CCSD(T) of a molecule or a capped cluster in a triple-zeta basis, with MP2 in a quadruple-zeta one, in PySCF, 4 runs (26 atoms): 1,757 to 2,716 s each on 32 vCPUs (AMD EPYC, Intel Xeon)."]}